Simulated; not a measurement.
{"formula": "Ta3Mn2", "space_group": "P4/mmm", "property": "electric field gradients and quadrupole couplings", "method": {"name": "r²SCAN", "program": "dft", "known_error": "In our tests on 74 crystals, 83 quadrupole couplings of various elements lay typically 10% from the measured ones, and within 25% four times in five, though small ones can be far off."}, "notes": ["The gradients are for atoms at rest. Vzz is the tensor's principal value of largest size. A coupling is the size of eQVzz/h, for the isotope's tabulated quadrupole moment Q (Stone, IAEA, INDC(NDS)-0833, 2021). A site's number counts its element's sites in the structure's order.", "Spin–orbit coupling is left out, which can move the gradients at and beside Ta. In our tests it moved some heavy elements' by next to nothing, and Bi's in Bi₂Se₃ by over half."], "caution": "Some of these results are doubtful; see the notes after them.", "structure": {"cell": {"a": 3.068, "c": 15.88}, "sites": [["Ta", "1a", 0, 0, 0], ["Ta", "1d", 0.5, 0.5, 0.5], ["Ta", "2g", 0, 0, 0.1907], ["Ta", "2g", 0, 0, 0.3817], ["Mn", "2h", 0.5, 0.5, 0.0957], ["Mn", "2h", 0.5, 0.5, 0.2872]], "relaxed_in": "r²SCAN", "starting_structure": "a calculated one, made by putting other elements into a structure from the Materials Project or the Crystallography Open Database and relaxing it with the learned potential PET-OMat"}, "values": {"sites": {"Ta1": {"Vzz_1e21_V_per_m2": null}, "Ta2": {"Vzz_1e21_V_per_m2": 11.9, "asymmetry": 0.0, "isotope": "181Ta", "quadrupole_coupling_size_MHz": 916, "highest_NQR_line_MHz": 196}, "Ta3": {"Vzz_1e21_V_per_m2": -1.01, "asymmetry": 0.0, "isotope": "181Ta", "quadrupole_coupling_size_MHz": 77.1, "highest_NQR_line_MHz": 16.5}, "Ta4": {"Vzz_1e21_V_per_m2": 6.53, "asymmetry": 0.0, "isotope": "181Ta", "quadrupole_coupling_size_MHz": 500, "highest_NQR_line_MHz": 107}, "Mn1": {"Vzz_1e21_V_per_m2": -0.57, "asymmetry": 0.0, "Vzz_axis": "along c", "isotope": "55Mn", "quadrupole_coupling_size_MHz": 4.51, "highest_NQR_line_MHz": 1.35}, "Mn2": {"Vzz_1e21_V_per_m2": -0.88, "asymmetry": 0.0, "Vzz_axis": "along c", "isotope": "55Mn", "quadrupole_coupling_size_MHz": 6.99, "highest_NQR_line_MHz": 2.1}}}, "ground_state": {"method": "r²SCAN", "program": "dft", "energy_above_hull_meV_per_atom": 24, "magnetic_order": "none"}, "notes_on_the_results": {"notes": ["In 10²¹ V/m², Vzz comes out as −0.04 (asymmetry 0.00) at Ta1. That isn't given as a value, since it changes much with the k-points.", "By Löwdin's projections, Mn1's d orbitals hold 5.98 electrons, and dxy + dx²−y² − (dxz + dyz)/2 − dz² is −0.02, with z along the axis of Vzz; Mn2's d orbitals hold 5.98 electrons, and dxy + dx²−y² − (dxz + dyz)/2 − dz² is −0.02, with z along the axis of Vzz. These counts move charge from anions to cations, so they compare only between sites with like neighbours, and to about 0.03 electron. A positive imbalance makes Vzz more positive, but uneven p orbitals, which aren't counted, often outweigh it.", "At Ta2, Ta3 and Ta4, a coarser mesh of k-points may change the gradient by up to a quarter, or by 0.04 × 10²¹ V/m² where it is small."]}, "run_times": {"this_property": ["r²SCAN single point with electric field gradients, 2 runs (10 atoms): 14 s (1,350 k-points) and 22 s (2,646 k-points) on 16 vCPUs (AMD EPYC).", "r²SCAN single point (10 atoms, 576 k-points): 27 s on 4 vCPUs (AMD EPYC).", "Together these used 11 vCPU-minutes."]}}